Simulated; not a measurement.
{"formula": "Sn6SiO8", "space_group": "P6_3mc", "property": "Seebeck coefficient against doping and temperature", "of": {"carriers": "electrons"}, "method": {"name": "Boltzmann equation at a constant relaxation time, on HSE06's bands with spin–orbit coupling, as our own script fitted them to its levels and r²SCAN's", "program": "The DFT code and BoltzTraP2 26.3.1", "known_error": "In our only tests with gaps over 1 eV in r²SCAN, on three oxides and TiCoSb, whose gaps reach 2.2 eV, it fell short of all 14 measured coefficients, typically by a third. Our checks add no k-points between the lines that a note describes, so a value can occasionally be off by several times what they show, above all where many bands cross near an edge, as in a supercell."}, "notes": ["Each mass is that of one parabolic band with as many electrons and the same conductivity or Seebeck coefficient.", "The values without an axis are for grains of all orientations side by side.", "While one sign of carrier conducts, the coefficient depends on how the relaxation time changes with energy, and not on its length. The second set of values has scattering in proportion to the density of states, which in doped crystals missed measurements by more, nearly always falling short, and sometimes had the wrong sign.", "The highest power factor is sought among the dopings of 10¹⁷ to 10²¹ per cm³ that give the coefficient the carriers' own sign, and leave the Fermi level within 0.5 eV of the gap.", "Doping only moves the Fermi level in the static crystal's bands, which is crude at 10²¹ per cm³. Phonon drag and polarons are left out, and whether the crystal can be so doped or so heated isn't calculated.", "The remaining notes are on the crystal's structure and ground state.", "The gap in r²SCAN is typically 20 to 30% too narrow, by our tests."], "values": {"net_doping_per_cm3": [1e+18, 1e+19, 1e+20, 1e+21], "seebeck_coefficient_microvolt_per_K": {"300 K": [-500, -307, -141, -29], "600 K": [-603, -406, -216, -51], "900 K": [-650, -452, -256, -71]}, "seebeck_coefficient_with_scattering_by_density_of_states_microvolt_per_K": {"300 K": [-430, -239, -95, -4], "600 K": [-541, -345, -166, -15], "900 K": [-595, -398, -207, -30]}, "seebeck_coefficient_by_axis_microvolt_per_K": {"a": {"300 K": [-498, -305, -142, -26], "600 K": [-604, -406, -218, -46], "900 K": [-649, -450, -255, -64]}, "c": {"300 K": [-506, -311, -139, null], "600 K": [-602, -404, -214, null], "900 K": [-652, -454, -259, -85]}}, "conductivity_over_relaxation_time_1e18_per_ohm_m_s": {"300 K": [0.058, 0.58, 5.6, 51], "600 K": [0.055, 0.55, 5.5, 46], "900 K": [0.052, 0.52, 5.1, 40]}, "conductivity_over_relaxation_time_by_axis_1e18_per_ohm_m_s": {"a": {"300 K": [0.061, 0.61, 5.8, 54], "600 K": [0.058, 0.58, 5.7, 48], "900 K": [0.054, 0.54, 5.3, 41]}, "c": {"300 K": [0.052, 0.52, 5.2, null], "600 K": [0.05, 0.5, 4.9, null], "900 K": [0.047, 0.47, 4.6, 38]}}, "fermi_level_above_the_conduction_band_bottom_eV": {"300 K": [-0.08, -0.02, 0.07, 0.3], "600 K": [-0.22, -0.1, 0.03, 0.28], "900 K": [-0.39, -0.21, -0.02, 0.27]}, "conductivity_mass_in_electron_masses": {"300 K": [0.48, 0.49, 0.51, 0.56], "600 K": [0.51, 0.51, 0.52, 0.62], "900 K": [0.54, 0.55, 0.55, 0.7]}, "seebeck_mass_in_electron_masses": {"300 K": [1.1, 1.1, 1.2, 0.95], "600 K": [1.2, 1.2, 1.2, 0.86], "900 K": [1.1, 1.1, 1.1, 0.81]}, "highest_power_factor_over_relaxation_time_1e10_W_per_m_K2_s": {"300 K": 12, "600 K": 29, "900 K": 41}, "doping_at_that_power_factor_per_cm3": {"300 K": 2e+20, "600 K": 2e+20, "900 K": 3e+20}, "seebeck_coefficient_at_that_power_factor_microvolt_per_K": {"300 K": -106, "600 K": -150, "900 K": -171}, "gap_of_these_bands_eV": 2.52}, "structure": {"cell": {"a": 7.321, "c": 11.847}, "sites": [["Sn", "6c", 0.1723, 0.8277, 0], ["Sn", "6c", 0.4941, 0.5059, 0.2425], ["Si", "2b", "1/3", "2/3", 0.499], ["O", "2b", "1/3", "2/3", 0.3601], ["O", "2b", "1/3", "2/3", 0.9781], ["O", "6c", 0.1933, 0.8067, 0.1744], ["O", "6c", 0.4559, 0.5441, 0.546]], "relaxed_in": "r²SCAN", "starting_structure": "a measured one from the Crystallography Open Database"}, "ground_state": {"method": "r²SCAN", "program": "dft", "energy_above_hull_meV_per_atom": 45, "magnetic_order": "none"}, "notes_on_the_results": {"notes": ["The bands are r²SCAN's, corrected by a fit to HSE06's own levels at 36 k-points. Near the edges the fit misses a point that is left out of it by about 1 meV, on average.", "The bands have a gap of 2.52 eV, against a gap of 2.07 eV in r²SCAN with spin–orbit coupling.", "Within 0.3 eV of their bottom, the conduction bands have minima at M (3 valleys) and at Γ (one valley, 0.05 eV higher). Valleys with a barrier of under 15 meV between them count as one. Where two bands cross, the interpolation can make the crossing look like a valley.", "The sums count the calculated bands' states within 1.2 eV of the band edges, with BoltzTraP2's limit on the Fermi function's argument (fd._FD_XMAX) set to 60. For the second set, our script finds the mean squared velocity at each energy in bins of 0.005 meV, on up to eight randomly shifted k-meshes.", "BoltzTraP2 interpolated the bands from 126 k-points that symmetry leaves distinct, and misses further points near the edges by about 2 meV. The crystal's lattice planes lie up to 11.8 Å apart, so each k-point near a band edge was put on a line of 16 across the zone, at right angles to those planes. As a check, the sums were repeated with lines of half as many, and with a Fourier series that is smoother from one line to the next, each time with other random shifts. That changes the given tables of Seebeck coefficients and conductivities by 5% or less, with a coefficient's size taken as at least 86 μV/K and at most 500. Any that it changes by over 5%, or doesn't give, is null, as is an axis's coefficient wherever its conductivity is. So is any mass or power factor that rests on one, or itself changes by over 10%, or whose best doping isn't settled."]}, "run_times": {"this_property": ["r²SCAN+SOC single point with band energies, 6 runs (30 atoms, 32 k-points): from 56 s (bands at 6 k-points) to 3.6 min (bands at 39 k-points) on 16 vCPUs, summing to 11 min.", "Gaussian-process model of a hybrid's correction to the bands, 3 runs: 1 to 2 s each on 4 vCPUs, summing to 4 s.", "HSE06+SOC single point with band energies, 5 runs (30 atoms, 18 k-points, bands at 6 k-points, light settings): 12 to 15 min each on 16 vCPUs (AMD EPYC), summing to 66 min.", "BoltzTraP2, band interpolation and Boltzmann transport, 3 runs (30 atoms, 24 bands): from 15 s (126 irreducible k-points) to 16 s (70 irreducible k-points) on 4 vCPUs (AMD EPYC), summing to 47 s.", "BoltzTraP2, band interpolation and search for valleys (30 atoms, 24 bands, 54 irreducible k-points): 3 s on 4 vCPUs (AMD EPYC).", "Together these used 21 vCPU-hours."]}}